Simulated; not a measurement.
{"formula": "ZnSnN2", "space_group": "I-42d", "property": "point defect", "of": {"defect": "N on Zn's site"}, "method": {"name": "r²SCAN supercell at one k-point, searched from several starting structures in PBEsol, corrected for its size, and set against HSE06's band edges", "program": "VASP 6.6.1, with our DFT code for the band edges and the permittivity, and pydefect 0.10.1 for the correction", "known_error": "This sort of defect wasn't checked systematically, but donors' levels deeper than 0.1 eV were 0.4 eV from measured ones on average, and anion vacancies' 0.6 eV; formation energies were 0.5 eV off for Schottky and Frenkel pairs, nearly all in halides, and a like calculation of neutral oxygen vacancies was 0.8 eV off."}, "notes": ["Charges from +3 to −1 were calculated, in a supercell of 64 atoms whose images lie 9.5 Å apart. There, at one mean-value k-point, away from Γ, VASP relaxed 15 defect structures with PBEsol, and then, with r²SCAN, the best at each charge that the defect held. A relaxation stops, often at its first step in the second functional, once it is predicted to gain under 4 meV more in the first or 8 meV in the second, and that gain is counted. One that runs out of steps may have up to 50 meV left. The size correction (after Kumagai and Oba) uses a static permittivity of 12.5 to 12.8 by axis, from our DFT code's perturbation theory with r²SCAN. That functional gives this crystal a direct gap of only 0.39 eV, so the permittivity is a rough one, from a coarse k-mesh that avoids the points of high symmetry.", "Only the nearest neighbours are listed, so longer bonds may be left out."], "caution": "Some of these results are doubtful; see the notes after them.", "values": {"host_band_gap_eV": 1.17, "stable_charges": null, "transition_levels": [{"charges": "+3/+1", "above_valence_band_eV": null, "below_conduction_band_eV": null}, {"charges": "+1/-1", "above_valence_band_eV": null, "below_conduction_band_eV": null}], "formation_energy_with_fermi_level_at_valence_band_top_eV": {"+3": 4.41, "+2": 5.09, "+1": null, "-1": 7.66}, "formation_energy_with_fermi_level_in_mid_gap_eV": null, "growth_for_these_energies": {"chemical_potentials_from_elements_at_0_K_eV": {"N": -0.16, "Zn": 0.0}, "in_equilibrium_with": ["elemental Sn", "elemental Zn"]}}, "structure": {"cell": {"a": 4.745, "c": 9.575}, "sites": [["Zn", "4a", 0, 0, 0], ["Sn", "4b", 0, 0, 0.5], ["N", "8d", 0.2468, 0.25, 0.125]], "relaxed_in": "r²SCAN", "starting_structure": "a calculated one from the Open Quantum Materials Database"}, "ground_state": {"method": "r²SCAN", "program": "our DFT code", "energy_above_hull_meV_per_atom": 8, "magnetic_order": "none"}, "notes_on_the_results": {"notes": ["Aligned by the mean electrostatic potential, HSE06's valence-band top lies 0.58 eV below r²SCAN's, and its conduction-band bottom 0.19 eV above r²SCAN's, whose gap is 0.41 eV with the supercell's settings. These values leave out spin–orbit coupling, which hardly changes the ground state's gap. Unless it is said below, a deep level stays put while those edges move, so its depth changes by that edge's shift.", "At a charge of +3, it has 3 N at 1.37 Å, where Zn had 4 N at 2.05 Å (of which 1 N is now 2.81 Å away), and lies 0.6 Å off the site. At a charge of +1, it has 2 N at 1.39 Å, where Zn had 4 N at 2.05 Å (of which 2 N are now 2.56 Å away), and lies 0.5 Å off the site. At a charge of −1, it has 1 N at 1.15 Å, where Zn had 4 N at 2.05 Å (of which 3 N are now 2.30 to 2.64 Å away), and lies 0.4 Å off the site, and one N atom has moved 1.0 Å off its site.", "By these energies the crystal can't form from N₂ at 1000 K and 1 bar (−1.03 eV for N), so the growth that needs the least of that gas is taken, whether or not it is the best.", "The following capture's numbers are only for information, and aren't settled, since the energy of one of its two charges isn't. At a charge of +2 the defect can capture an electron from the conduction-band bottom, which frees 0.59 eV. The atoms then move, by 5.2 amu^½ Å in mass-weighted distance, and give 0.90 eV to phonons, which is more than that, so it gives off no light. Of that relaxation, 0.09 eV is the correction for the cell's size, mostly for the ions' polarisation beyond it. The motion and its forces are only those within the cell. By the forces that set off that motion, the phonons' mean energy is 21 meV, and so the Huang–Rhys factor is 44. The two states' parabolas cross 0.03 eV up, which is the classical barrier to capture without light. Any error in HSE06's gap passes into these energies. This capture is at the level (+2/+1), 0.58 eV above the valence-band top and 0.59 eV below the conduction-band bottom. That isn't among the levels above, since the state at a charge of +2 misses being stable by 0.05 eV where it comes nearest. In that state, with one unpaired electron and 46% of the atoms' spin on one N, it has 3 N at 1.43 to 1.46 Å, where Zn had 4 N at 2.05 Å (of which 1 N is now 2.71 Å away), and lies 0.5 Å off the site.", "A separate search, for the crystal's doping limits, found this defect lower, with a formation energy at the valence-band top of 5.15 eV at a charge of +1. So which charges are stable isn't settled, nor is any level or energy that this undercuts.", "These numbers aren't settled, and are only for information. The charges that came out stable are +3, +1 and −1. With the Fermi level at the valence-band top, the formation energy came out at 5.67 eV at a charge of +1. Counted from the valence-band top, the runs put the level (+3/+1) at 0.63 eV and the level (+1/−1) at 1.00 eV. In mid-gap the formation energy came out at 6.17 eV.", "The remaining notes are on the crystal's structure and ground state.", "The crystal lies 8 meV per atom above another structure of this formula, one from the Materials Project in space group Pna2_1.", "In r²SCAN, a gap as narrow as this crystal's is often half the real one, or less."]}, "run_times": {"this_property": ["Our DFT code, r²SCAN single point (8 atoms, 75 k-points): 5 s on 4 vCPUs (AMD EPYC).", "Our DFT code, HSE06 single point (8 atoms, 147 k-points): 7.5 min on 16 vCPUs (AMD EPYC).", "Our DFT code, r²SCAN single point with band energies (8 atoms, 6×6×6 k-mesh, bands at 4 k-points): 9 s on 4 vCPUs (AMD EPYC).", "Our DFT code, r²SCAN DFPT permittivity and Born charges with their ground state (8 atoms, 75 k-points): 3.1 min on 4 vCPUs (AMD EPYC).", "Our DFT code, r²SCAN DFPT Γ-point phonons with their ground state (8 atoms, 75 k-points): 10 min on 4 vCPUs (AMD EPYC).", "pydefect, finite-size charge corrections, 18 runs: 2 to 3 s each on 4 vCPUs, summing to 44 s.", "Its runs, timed or not, include those on the perfect crystal, and any on an element, but not those behind its hull of competing phases."]}}